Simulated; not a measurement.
{"formula": "Na2MnTiF8", "space_group": "Cmmm", "property": "effective masses", "method": {"name": "r²SCAN+U without spin–orbit coupling or phonons, as the bare bands' conductivity masses, averaged over each edge's carriers at 300 K", "program": "The DFT code and BoltzTraP2 26.3.1"}, "notes": ["A carrier's mass is the harmonic mean over directions.", "The distance to the next band is the least at one k-point, among the states within 0.1 eV of the edge.", "A density-of-states mass is that of one band with both spins which would hold as many carriers.", "The moments are held in their order, which a real crystal may have lost at 300 K. Another order, even of nearly the same energy, can halve or double a heavy mass.", "Values are capped at 50 mₑ. A heavier mass is only rough, and the interpolation's noise can make it far too light.", "These masses can depend strongly on the U, and with the same U two codes differed by a quarter in one of our tests. Real carriers in such a crystal may hop as small polarons, which are left out.", "Coordinates of k are in the reciprocal axes of the conventional cell.", "The remaining notes are on the crystal's structure and ground state.", "In our tests on five chlorides and bromides, the gap in r²SCAN with a U was up to 1.5 eV too narrow. We have tested no fluoride, whose gap may be several eV too narrow.", "r²SCAN+U can choose the wrong magnetic order, or give one to a crystal that really has none."], "caution": "Some of these results are doubtful; see the notes after them.", "values": {"electron_mass_mₑ": 34, "electron_masses_by_direction_mₑ": {"along c": 12, "along a": "over 50", "along b": "over 50"}, "electron_density_of_states_mass_mₑ": 17, "effective_density_of_conduction_states_at_300_K_per_cm3": 1.8e+21, "conduction_bottom_at": "zone-boundary point k = (0, 0, 0.5)", "distance_to_the_next_conduction_band_of_its_spin_eV": 0.15, "distance_to_the_conduction_bottom_of_the_other_spin_eV": 0.1, "hole_mass_mₑ": 2.8, "hole_masses_by_direction_mₑ": {"along c": 1.5, "along a": 2.5, "along b": "over 50"}, "hole_density_of_states_mass_mₑ": 4.8, "effective_density_of_valence_states_at_300_K_per_cm3": 2.7e+20, "valence_top_at": "zone-boundary point k = (0.5, 0.5, 0.5)", "distance_to_the_next_valence_band_of_its_spin_eV": 1.4, "distance_to_the_valence_top_of_the_other_spin_eV": 2.9}, "structure": {"cell": {"a": 6.836, "b": 7.137, "c": 6.644}, "sites": [["Na", "4k", 0, 0, 0.2464], ["Mn", "2b", 0.5, 0, 0], ["Ti", "2c", 0.5, 0, 0.5], ["F", "4g", 0.2164, 0, 0], ["F", "4h", 0.2277, 0, 0.5], ["F", "8n", 0, 0.3216, 0.2896]], "relaxed_in": "r²SCAN+U (U = 1.7 eV on Mn and 1.4 eV on Ti)", "starting_structure": "a calculated one from the Alexandria database"}, "ground_state": {"method": "r²SCAN+U", "program": "dft", "energy_above_hull_meV_per_atom": 54, "magnetic_order": "ferromagnetic", "kind_of_order_is_decided_in_this_method": false}, "notes_on_the_results": {"notes": ["The conduction band comes within 0.02 eV of its bottom at a point near k = (0.45, 0, 0.5) too.", "Electrons, whose edge lies at the zone-boundary point k = (0, 0, 0.5): 12.0 mₑ along c, 460 along a and 580 along b, with a harmonic mean of 34.3. Their band comes within 0.02 eV of that edge at a point near k = (0.45, 0, 0.5), where the gap counts as direct. Their density-of-states mass, that of one band with both spins which would hold as many carriers as all their valleys do, is 17.0 mₑ. At the edge's own wavevector, the next band of its spin lies 0.22 eV higher. Among the states within 0.1 eV of the edge, that vertical distance falls to about 0.15 eV. The other spin's edge lies about 0.10 eV higher.", "The valence band comes within 0.02 eV of its top at a point near k = (0.45, 0, 0.5) too.", "Holes, whose edge lies at the zone-boundary point k = (0.5, 0.5, 0.5): 1.52 mₑ along c, 2.46 along a and 190 along b, with a harmonic mean of 2.80. Their band comes within 0.02 eV of that edge at a point near k = (0.45, 0, 0.5), where the gap counts as direct. Their density-of-states mass, that of one band with both spins which would hold as many carriers as all their valleys do, is 4.82 mₑ. At the edge's own wavevector, the next band of its spin lies 1.55 eV lower. Among the states within 0.1 eV of the edge, that vertical distance falls to about 1.40 eV. The other spin's edge lies about 2.90 eV lower.", "The remaining notes are on the crystal's structure and ground state.", "The magnetic order is undecided, since the lowest states are too close to rank with confidence.", "The gap depends on the order: in r²SCAN+U and on the same k-points, another state, with opposed spins and no net moment, has a gap that is 0.18 eV wider."], "on_the_method": {"known_error": "We have no test on magnets or on bands as narrow as its electrons', whose masses depend strongly on the functional and the U, and whose real carriers often hop as small polarons."}}, "run_times": {"this_property": ["r²SCAN+U single point with band energies, 5 runs (12 atoms, 256 k-points, spin-polarised): from 12 s (bands at 75 k-points) to 21 s (bands at 286 k-points) on 16 vCPUs (Intel Xeon), summing to 85 s.", "BoltzTraP2, band interpolation and Boltzmann transport (12 atoms, 7 bands, 525 irreducible k-points): 7 s on 4 vCPUs (Intel Xeon).", "Together these used 23 vCPU-minutes."]}}